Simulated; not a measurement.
{"formula": "Ta2CN", "space_group": "P4/mmm", "property": "phonon spectrum", "method": {"name": "harmonic phonons by finite displacements in r²SCAN", "program": "Our DFT code for the forces and phonopy 4.13 for the interpolation, with our own scripts for the force constants and sums", "known_error": "In our tests of r²SCAN, 11 of 136 crystals with a measured structure had an imaginary mode, and in 7 crystals whose lowest mode was at 20i to 73i cm⁻¹, VASP's lay within 9 cm⁻¹ of it."}, "notes": ["The force constants are from frozen waves at 10 distinct wavevectors, on a superlattice that is at least 12 Å across.", "The electrons are smeared by 0.15 eV, which weakens any anomaly that comes from the Fermi surface.", "The zone's boundary is listed only where a wave doubles the cell.", "In a metal an imaginary mode can depend on the functional: in our test on a compound without moments, one of about 70i cm⁻¹ in r²SCAN was a real 75 in PBEsol.", "The k-points can move a metal's low modes far: in our tests a denser mesh raised one by half in one metal, and made a large imaginary one real in another.", "The dispersion's lines are in the reciprocal axes of the conventional cell, and run from Γ up to the wave that doubles the primitive cell. A point with * is interpolated, which is least sure for the lowest branches, and can make a real mode imaginary.", "A negative frequency is an imaginary one.", "Wavevectors q are in the reciprocal axes of the conventional cell.", "The values leave out spin–orbit coupling."], "caution": "Some of these results are doubtful; see the notes after them.", "values": {"has_imaginary_modes": true, "most_imaginary_frequency_cm-1": -78, "most_imaginary_at": "q = (1/2, 1/4, 1/4)", "highest_frequency_cm-1": 670, "optical_frequencies_at_gamma_cm-1": [83, 110, 110, 430, 430, 439, 548, 569, 569], "frequencies_at_zone_boundary_cm-1": {"M": [-48, -48, 104, 112, 145, 145, 434, 434, 472, 563, 621, 621], "A": [-26, -26, 126, 140, 148, 148, 409, 409, 592, 603, 603, 616], "R": [54, 54, 58, 73, 74, 109, 511, 554, 563, 612, 617, 662], "X": [95, 97, 108, 116, 125, 132, 433, 521, 525, 573, 632, 670], "Z": [100, 100, 101, 101, 115, 132, 429, 429, 551, 551, 595, 606]}, "dispersion_cm-1": {"(ζ, 0, 0)": {"ζ = 0": [0, 0, 0, 83, 110, 110, 430, 430, 439, 548, 569, 569], "ζ = 1/8*": [61, 76, 82, 90, 94, 107, 444, 460, 461, 544, 581, 585], "ζ = 1/4*": [54, 63, 92, 102, 133, 145, 440, 506, 519, 542, 608, 624], "ζ = 3/8*": [61, 81, 91, 112, 145, 150, 431, 524, 533, 559, 628, 658], "ζ = 1/2": [95, 97, 108, 116, 125, 132, 433, 521, 525, 573, 632, 670]}, "(ζ, ζ, 0)": {"ζ = 0": [0, 0, 0, 83, 110, 110, 430, 430, 439, 548, 569, 569], "ζ = 1/8*": [78, 80, 93, 99, 109, 118, 429, 444, 521, 542, 577, 605], "ζ = 1/4": [83, 99, 110, 123, 127, 136, 414, 442, 542, 576, 582, 643], "ζ = 3/8*": [-41, -29, 76, 121, 138, 140, 422, 458, 509, 563, 607, 641], "ζ = 5/12*": [-50, -50, 90, 116, 141, 141, 428, 466, 474, 564, 615, 632], "ζ = 1/2": [-48, -48, 104, 112, 145, 145, 434, 434, 472, 563, 621, 621]}, "(0, 0, ζ)": {"ζ = 0": [0, 0, 0, 83, 110, 110, 430, 430, 439, 548, 569, 569], "ζ = 1/8*": [39, 39, 42, 81, 109, 109, 429, 429, 464, 559, 566, 566], "ζ = 1/4*": [71, 71, 78, 92, 107, 107, 429, 429, 520, 560, 560, 583], "ζ = 3/8*": [91, 91, 102, 104, 104, 120, 429, 429, 554, 554, 571, 603], "ζ = 1/2": [100, 100, 101, 101, 115, 132, 429, 429, 551, 551, 595, 606]}}, "density_of_states": {"bin_width_cm-1": 40, "percent_of_modes": [2, 11, 23, 11, 0, 0, 0, 0, 0, 0, 4, 6, 5, 8, 12, 11, 3], "percent_imaginary": 3.4}, "mean_frequency_cm-1": null, "zero_point_energy_meV_per_atom": null, "vibrational_entropy_J_per_K_mol_atoms": null, "isochoric_heat_capacity_J_per_K_mol_atoms": null}, "structure": {"cell": {"a": 3.129, "c": 4.434}, "sites": [["Ta", "1a", 0, 0, 0], ["Ta", "1d", 0.5, 0.5, 0.5], ["C", "1b", 0, 0, 0.5], ["N", "1c", 0.5, 0.5, 0]], "relaxed_in": "r²SCAN", "starting_structure": "an ordered model of a disordered alloy, made by putting other elements into a structure from the Materials Project or the Crystallography Open Database and relaxing it with the learned potential PET-OMat"}, "ground_state": {"method": "r²SCAN", "program": "our DFT code", "energy_above_hull_meV_per_atom": 178, "magnetic_order": "none"}, "notes_on_the_results": {"notes": ["The imaginary modes weren't calculated again with more k-points, although too few can make one where the bands are steep.", "There are imaginary modes at 3 of the 10 wavevectors that were calculated. The lowest calculated mode is 78i cm⁻¹ at q = (1/2, 1/4, 1/4). It has 95% of its kinetic energy on Ta, and moves the atoms mostly perpendicular to c. Ta moves furthest. So the crystal, as calculated, would distort at 0 K, unless zero-point motion prevents it. Heat can make such a structure stable, which harmonic phonons can't show.", "The sums over the modes don't count as values, since they need every mode to be real. With every imaginary mode, which is 3.4% of all, taken as a real one of the same size, the sums over the zone give a mean frequency of 323 cm⁻¹, a zero-point energy of 60.0 meV per atom, and at 298 K an entropy of 27.0 and a heat capacity of 19.4 J/(K·mol of atoms). The lowest gap in the spectrum runs from 156 to 400 cm⁻¹.", "The remaining notes are on the crystal's structure and ground state.", "Another structure of this formula, one from the Materials Project in space group I4_1/amd, lies 20 meV per atom below the crystal."]}, "run_times": {"this_property": ["Our DFT code, r²SCAN single point (4 atoms, 4,000 k-points): 9 s on 4 vCPUs (AMD EPYC).", "Our DFT code, r²SCAN single point, 29 runs: from 11 s (4 atoms, 4,000 k-points) to 75 s (16 atoms, 1,000 k-points) on 16 vCPUs, summing to 16 min.", "phonopy, phonon spectrum and thermal properties from given force constants (4 atoms): 2 s on 4 vCPUs (AMD EPYC).", "phonopy, phonon density of states from given force constants (4 atoms): 2 s on 4 vCPUs (AMD EPYC).", "phonopy, phonon dispersion from given force constants (4 atoms): 2 s on 4 vCPUs (AMD EPYC).", "Together these used 4.4 vCPU-hours."]}}